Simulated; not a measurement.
{"formula": "CuInS2", "space_group": "I-42d", "property": "sound speeds, the Debye temperature, and rough estimates of the thermal conductivity", "method": {"name": "Christoffel's equation for sound, starting from the crystal as relaxed in RPBE", "program": "dft", "run_in": "RPBE", "by_quantity": ["Debye temperature, longitudinal speed of sound, transverse speed of sound: RPBE, from the elastic constants"], "in_general": "The elastic constants, from strained cells in the ground state's own method, give the speeds and the Debye temperature. Cahill's model gives the conductivity of a glass, and Slack's formula a rough one for the crystal, with no scattering calculated and the anharmonicity guessed from Poisson's ratio. In our test on 51 measured crystals, with r²SCAN's elastic constants, Slack's was typically off by a factor of 2.6, either way. The ground state's own program gives the stresses. Our own scripts fit the elastic constants to them, and apply the published formulas."}, "values": {"longitudinal_sound_speed_of_a_polycrystal_in_km/s": 4.49, "shear_sound_speed_of_a_polycrystal_in_km/s": 2.37, "Debye_mean_of_the_sound_speeds_in_km/s": 2.62, "highest_sound_speed_in_any_direction_in_km/s": 4.82, "lowest_sound_speed_in_any_direction_in_km/s": 1.83, "acoustic_impedance_of_a_polycrystal_in_MRayl": 19.9, "Debye_temperature_from_the_elastic_constants_in_K": 275, "least_lattice_thermal_conductivity_at_300_K_by_Cahill's_model_in_W/(m_K)": 0.6, "lattice_thermal_conductivity_at_300_K_by_Slack's_formula_in_W/(m_K)": null}, "structure": {"cell": {"a": 5.647, "c": 11.376}, "sites": [["Cu", "4a", 0, 0, 0], ["In", "4b", 0, 0, 0.5], ["S", "8d", 0.2226, 0.25, 0.125]], "relaxed_in": "RPBE", "starting_structure": "a measured one from the Crystallography Open Database"}, "notes_on_the_results": {"notes": ["Sound, from the elastic constants by the DFT code's RPBE: in a polycrystal 4.49 km/s lengthwise and 2.37 in shear, from a bulk modulus of 56.1 GPa, a shear modulus of 25.0 GPa and a density of 4.44 g/cm³. Its acoustic impedance is 19.9 MRayl.", "The three waves' speeds in km/s are 4.12, 2.84 and 2.78 along a; 4.17, 2.84 and 2.84 along c. Over all directions they range from 1.83 to 4.82.", "Debye temperature: 275 K, from a mean speed of 2.62 km/s, which is over the single crystal's directions and weights the slowest waves most.", "Cahill's model gives 0.60 W/(m K) at 300 K for the conductivity that its lattice would have as a glass, which is roughly the least that it could have.", "In RPBE it is a metal, whose electrons carry and scatter heat, so Slack's estimate is left out."]}, "run_times": {"this_calculation": ["RPBE relaxation in a fixed cell for the elastic constants, 4 runs (8 atoms, 12×12×12 k-mesh, 5 steps): 42 s to 1.8 min each on 16 vCPUs (AMD EPYC), summing to 5.3 min."]}}